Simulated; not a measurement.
{"formula": "SmScO3", "space_group": "Pnma", "property": "the gap and the moments in a hybrid functional", "method": {"name": "a hybrid functional, starting from the crystal as relaxed in r²SCAN", "program": "dft", "settings": {"hybrid": "PBE0"}, "run_in": "PBE0", "as_run": ["The DFT code calculated the crystal as relaxed in r²SCAN, with no atom moved, in PBE0, which has 25% exact exchange at every range, with the rest of exchange and correlation from PBE."], "in_general": "Bands and any moments are made self-consistent in the hybrid from the ground state's magnetic order, with atoms held and without spin–orbit coupling. The less a crystal screens, the more exact exchange it needs. In our tests against 125 nonmagnetic solids' measured gaps, HSE06 was mostly nearer where PBE0 gave under 5 eV, which averaged 0.5 too wide. PBE0 was nearer above. Beyond 6.5 eV both fell short. The DFT code gives the levels and the moments, and our own scripts find the band edges among them.", "caveats": ["The 4f electrons of Sm are held in the core, so these bands lack their levels, some of which may really lie inside a gap.", "Our PAW files hold the 4f electrons of Sm in the core, as those of a trivalent ion, so its 4f moments and levels are left out unless a method treats that shell by name."]}, "notes": ["The DFT code calculated the crystal as relaxed in r²SCAN, with no atom moved, in PBE0, which has 25% exact exchange at every range, with the rest of exchange and correlation from PBE.", "The 4f electrons of Sm are held in the core, so these bands lack their levels, some of which may really lie inside a gap."], "values": {"band_gap_by_PBE0_in_eV": 6.99}, "structure": {"cell": {"a": 5.774, "b": 7.966, "c": 5.513}, "sites": [["Sm", "4c", 0.0603, 0.25, 0.4825], ["Sc", "4a", 0, 0, 0], ["O", "4c", 0.4542, 0.25, 0.6167], ["O", "8d", 0.1971, 0.5612, 0.6952]], "relaxed_in": "r²SCAN", "starting_structure": "a measured one from the Crystallography Open Database"}, "notes_on_the_results": {"notes": ["Band gap (PBE0): 6.99 eV, direct, at Γ. r²SCAN's own gap is 4.99 eV, and direct."]}, "run_times": {"this_calculation": ["PBE0 single point with band energies (20 atoms, 24 k-points, bands at 4 k-points): 86 s on 16 vCPUs (AMD EPYC)."]}}